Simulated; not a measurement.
{"formula": "FrMnF3", "space_group": "R-3m", "property": "effective masses", "method": {"name": "r²SCAN+U without spin–orbit coupling or phonons, as the bare bands' conductivity masses, averaged over each edge's carriers at 300 K", "program": "The DFT code and BoltzTraP2 26.3.1"}, "notes": ["A carrier's mass is the harmonic mean over directions.", "The distance to the next band is the least at one k-point, among the states within 0.1 eV of the edge.", "The moments are held in their order, which a real crystal may have lost at 300 K. Another order, even of nearly the same energy, can halve or double a heavy mass.", "Values are capped at 50 mₑ. A heavier mass is only rough, and the interpolation's noise can make it far too light.", "These masses can depend strongly on the U, and with the same U two codes differed by a quarter in one of our tests. Real carriers in such a crystal may hop as small polarons, which are left out.", "The remaining notes are on the crystal's structure and ground state.", "Nearly all the compounds of Fr from which the hull is built are copies of like elements' compounds, so a missing competing phase is likelier than usual.", "In our tests on five chlorides and bromides, the gap in r²SCAN with a U was up to 1.5 eV too narrow. We have tested no fluoride, whose gap may be several eV too narrow.", "r²SCAN+U can choose the wrong magnetic order, or give one to a crystal that really has none."], "caution": "Some of these results are doubtful; see the notes after them.", "structure": {"cell": {"a": 6.405, "c": 23.445}, "sites": [["Fr", "3a", 0, 0, 0], ["Fr", "6c", 0, 0, 0.213], ["Mn", "3b", 0, 0, 0.5], ["Mn", "6c", 0, 0, 0.3771], ["F", "9e", 0.5, 0, 0], ["F", "18h", 0.1431, 0.8569, 0.5599]], "relaxed_in": "r²SCAN+U (U = 1.7 eV on Mn)", "starting_structure": "a guess, made by putting other elements into another crystal's structure, with its cell estimated from like compounds, by learned potentials and a fit to DFT's volumes"}, "values": {"electron_mass_mₑ": 0.41, "electron_masses_by_direction_mₑ": {"in the ab plane": 0.41, "along c": 0.4}, "electron_density_of_states_mass_mₑ": 0.4, "effective_density_of_conduction_states_at_300_K_per_cm3": 6.5e+18, "distance_to_the_next_conduction_band_of_its_spin_eV": 0.67, "hole_mass_mₑ": "over 50", "hole_masses_by_direction_mₑ": {"in the ab plane": "over 50", "along c": "over 50"}, "hole_density_of_states_mass_mₑ": 33, "effective_density_of_valence_states_at_300_K_per_cm3": 4.7e+21, "distance_to_the_next_valence_band_of_its_spin_eV": 0.0}, "ground_state": {"method": "r²SCAN+U", "program": "dft", "energy_above_hull_meV_per_atom": 9, "magnetic_order": "antiferromagnetic"}, "notes_on_the_results": {"notes": ["Holes: 300 mₑ in the ab plane and over 31000 along c, with a harmonic mean of 450. Their density-of-states mass, with all bands and valleys, is 32.8 mₑ. At the edge's own wavevector, the next band of its spin lies 0.03 eV lower. Among the states within 0.1 eV of the edge, that vertical distance falls to zero.", "The magnetic cell is twice as large as the crystal's primitive cell. That folds the bands, so the next band can be the same one, brought from another wavevector.", "The remaining notes are on the crystal's structure and ground state.", "The crystal lies 9 meV per atom above another structure of this formula, one built by analogy with a form of CsMnF₃, in space group P6_3/mmc."], "on_the_method": {"known_error": "We have no test on magnets or on bands as narrow as its holes', whose masses depend strongly on the functional and the U, and whose real carriers often hop as small polarons."}}, "run_times": {"this_property": ["r²SCAN+U single point with band energies, 6 runs (30 atoms, 98 k-points, spin-polarised): from 81 s (bands at 14 k-points) to 7.1 min (bands at 320 k-points) on 16 vCPUs, summing to 20 min.", "BoltzTraP2, band interpolation and Boltzmann transport (30 atoms, 16 bands, 139 irreducible k-points): 6 s on 4 vCPUs (AMD EPYC).", "Together these used 5.3 vCPU-hours."]}}